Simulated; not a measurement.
{"formula": "VCrGaN", "space_group": "P-3m1", "property": "electric field gradients and quadrupole couplings", "method": {"name": "r²SCAN", "program": "dft", "known_error": "In our tests on 74 crystals, none a known magnet or with a U, 83 quadrupole couplings lay typically 10% from the measured ones, but small ones can be far off, and in four salts with nearly degenerate d orbitals Fe's Mössbauer splittings were mostly 1.6 to 3 times too large."}, "notes": ["The gradients are for atoms at rest. Vzz is the tensor's principal value of largest size. A coupling is the size of eQVzz/h, for the isotope's tabulated quadrupole moment Q (Stone, IAEA, INDC(NDS)-0833, 2021). A site's number counts its element's sites in the structure's order.", "The gradients are those of the magnetic state, whose order, uneven filling of the orbitals or slight distortion can give a site a gradient or an asymmetry that the structure's symmetry forbids. Where it makes a site's atoms differ, the largest is given. An NQR line leaves out the hyperfine field of that order, which would split it.", "The remaining notes are on the crystal's structure and ground state.", "r²SCAN can give a metal moments that are too large, or that the real one lacks, and can choose the wrong order."], "caution": "Some of these results are doubtful; see the notes after them.", "structure": {"cell": {"a": 2.897, "c": 12.913}, "sites": [["V", "2d", "1/3", "2/3", 0.0858], ["Cr", "2d", "1/3", "2/3", 0.4111], ["Ga", "2d", "1/3", "2/3", 0.7518], ["N", "1a", 0, 0, 0], ["N", "1b", 0, 0, 0.5]], "relaxed_in": "r²SCAN", "starting_structure": "a calculated one from the Open Quantum Materials Database"}, "values": {"sites": {"V": {"Vzz_1e21_V_per_m2": -1.1, "asymmetry": 0.66, "isotope": "51V", "quadrupole_coupling_size_MHz": 1.38, "highest_NQR_line_MHz": 0.282}, "Cr": {"Vzz_1e21_V_per_m2": -0.33, "asymmetry": 0.69, "isotope": "53Cr", "quadrupole_coupling_size_MHz": 1.19, "highest_NQR_line_MHz": 0.638}, "Ga": {"Vzz_1e21_V_per_m2": -13.1, "asymmetry": 0.12, "Vzz_axis": "along c", "isotope": "69Ga", "quadrupole_coupling_size_MHz": 54.3, "highest_NQR_line_MHz": 27.2}, "N1": {"Vzz_1e21_V_per_m2": 0.26, "asymmetry": 0.02, "isotope": "14N", "quadrupole_coupling_size_MHz": 0.127, "highest_NQR_line_MHz": 0.096}, "N2": {"Vzz_1e21_V_per_m2": -0.41, "asymmetry": 0.88, "isotope": "14N", "quadrupole_coupling_size_MHz": 0.202, "highest_NQR_line_MHz": 0.196}}}, "ground_state": {"method": "r²SCAN", "program": "dft", "energy_above_hull_meV_per_atom": 75, "magnetic_order": "antiferromagnetic"}, "notes_on_the_results": {"notes": ["Among the atoms of Ga, Vzz lies along 2 different directions.", "By Löwdin's projections, Ga's p orbital along the axis of Vzz holds 1.04 electrons, and the two across it 0.67 each on average. These counts move charge from anions to cations, so they compare only between sites with like neighbours, and to about 0.03 electron. In our tests such counts followed large changes of a gradient, but not always those of about 10%.", "At V, Cr, N1 and N2, a coarser mesh of k-points may change the gradient by up to a quarter, or by 0.04 × 10²¹ V/m² where it is small.", "Where the asymmetry is near 1, Vzz's sign and axis say little.", "The remaining notes are on the crystal's structure and ground state.", "A non-collinear magnetic order, of which none was calculated, is likely to be lower.", "In its magnetic order, a distortion strains the crystal by up to 0.3% and shifts atoms by up to 0.04 Å, which is averaged out in the structure that is given."]}, "run_times": {"this_property": ["r²SCAN single point with electric field gradients, 2 runs (32 atoms, spin-polarised): 1.7 min (288 k-points) and 2.2 min (140 k-points) on 16 vCPUs.", "r²SCAN single point (32 atoms, 240 k-points, spin-polarised): 5.9 min on 16 vCPUs (Intel Xeon).", "Together these used 2.6 vCPU-hours."]}}